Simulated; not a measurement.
{"layers_of": "H", "formula": "H", "series": "Only the coverage changes.", "face": "C54-TiSi₂(131)", "about": "Part of a network of reactions for the thermal atomic layer deposition of TiSi2 on itself. The slab was cut from the crystal at rev-vdW-DF2's lattice (a = 4.805, b = 8.267, c = 8.541 Å), and is 7.5 Å thick, with its lowest 50% of atoms held and Si and Ti outermost. In rev-vdW-DF2 its surface energy is 10% above that of the lowest face that was tried, (111), at chemical potentials midway between those of the film's equilibria with its two neighbouring solids. In rev-vdW-DF2's tests of this slab with Cl, CO and an adatom, a finer k-mesh than the energies' moved an energy of adsorption by up to 0.01 eV (0.8%), a wider cell (where the site was the same) by 0.008 eV (0.5%), and more held layers by 0.01 eV (0.7%), where the percentages are of those energies' mean size. By rev-vdW-DF2's static energies this ending would take up more Si even at the film's Si-poor limit, so a lone fragment here binds to a face that would probably be partly covered. The film is taken to be this form of the crystal, though it may grow in another, or be amorphous.", "method": "Plane-wave PAW DFT in our DFT code. rev-vdW-DF2 made the structures and vibrations, from starts that learned potentials proposed, and r²SCAN+rVV10, optB88-vdW and RPBE are single points on those structures. optB88-vdW is close kin to rev-vdW-DF2, so their agreement shows little. RPBE has no dispersion, so it binds large fragments too weakly, to the slab and to each other. A star marks what is adsorbed. Energies are electronic, with no zero-point energy unless they say so. PET-MAD ran with D3 dispersion. The slab is Ti24Si48, with its lowest 36 atoms held, in a cell of 1.11 nm² by 22.5 Å, with a dipole correction. Its k-mesh is 2×2 shifted for structures and 3×3 shifted for energies, which are extrapolated from a Gaussian smearing of 0.2 eV. Each energy had a search for lower electronic states. rev-vdW-DF2's also tested for a magnet, and the other methods have spin only where it found one. Each layer is the lowest that was found with every copy whole and touching the slab, and with no atom of the slab over about 1.8 Å from its site. It has to repeat with the cell, so an order that doesn't fit is missed. Copies may not come within bonding distance, of about 1.25 single bonds, except by metal, Si or B atoms, or as bare P. Nothing here tests a layer against breaking up, or against a compound of the film.", "known_errors": ["Against 9 binding energies of H, O and small molecules on Ru, Rh and Ir, derived from measurements, the mean absolute error was 0.33 eV (29% of the mean size) in rev-vdW-DF2, 0.49 (43%) in r²SCAN+rVV10, 0.33 (29%) in optB88-vdW and 0.29 (25%) in RPBE. In rev-vdW-DF2, all of them were too strong. RPBE's error is mostly that of NH₃ and two alkanes, which it binds too weakly or not at all. In rev-vdW-DF2, 7 differences between them of over 0.2 eV (0.61 on average) were 25% off, and 100% had the right sign. So rev-vdW-DF2 missed our pass mark (0.2 eV and 25%, with differences under 50% off and 85% right in sign). Trends between faces are barely tested. No measured case had a halogen, a precursor or a large ligand, or was on Mo or a compound.", "Against the 7 densest layers seen in vacuum on Ru and Rh, the mean absolute error was 0.10 of a layer (17% of the mean size) in rev-vdW-DF2, 0.14 (23%) in r²SCAN+rVV10, 0.10 (17%) in optB88-vdW and 0.08 (14%) in RPBE. Ours end where one more molecule binds by under 30 kT, partly at assumed temperatures, and Cl's and Br's were 56% and 31% too dense in rev-vdW-DF2, though slow sticking may limit the measured ones. Against 2 measured falls of binding with coverage on Ru, the mean absolute error was 0.18 eV (41% of the mean size) in rev-vdW-DF2, 0.15 (34%) in r²SCAN+rVV10, 0.18 (40%) in optB88-vdW and 0.07 (16%) in RPBE. So rev-vdW-DF2 met our pass mark (20% in the layers, and 0.2 eV and 50% in the falls). No measured case was of a large ligand, or on Mo or a compound.", "For 42 random fragments and faces, a search twice as long from another seed differed by 0.010 eV a copy on average over 216 counts (4% of their mean change with coverage), and 0.24 at worst, where no atom of the slab had moved by over 0.8 Å. Where one had, it was 0.037 eV a copy on average over 69 counts (11% of their mean change with coverage), and 0.23 at worst.", "In 54 random cases with no spin in the narrower cells, VASP's r²SCAN+rVV10 gave the changes in a copy's mean energy with coverage within 0.011 eV of this program's on average (2.4% of their mean size), and 0.05 eV at worst."], "search": "At each count the learned potential PET-MAD began 64 to 128 relaxations, of ordered and random arrangements and of changes to the lowest. Another learned potential also ranked the lowest, with short anneals. DFT relaxed up to 5 of each count, and a lower one may exist.", "reaction": "½ H2(g) → H*", "how_to_read": "A further copy's energy is the mean for those added since the row before. Structures have z from the clean slab's highest atom. Only the last listed copy vibrates, with everything else still, and it needn't be a typical one.", "clean_face_in_rev-vdW-DF2": {"sides_Å": [[11.3, 0.0], [-0.33, 9.78]], "repeats_of_its_smallest_cell": 3, "work_function_eV": 4.38, "highest_atoms_Å": "Si 7.23 2.15 -2.34; Si 3.25 8.67 -2.34; Si 10.89 5.41 -2.34; Ti 9.73 1.04 -2.31; Ti 5.75 7.56 -2.31; Ti 2.09 4.30 -2.31; Si 4.61 3.26 -2.24; Si 0.95 0.00 -2.24; Si 8.27 6.52 -2.24; Si 8.34 4.55 -0.61; Si 4.68 1.29 -0.61; Si 0.70 7.81 -0.61; Ti 10.79 3.55 -0.62; Ti 7.13 0.28 -0.62; Ti 3.15 6.81 -0.62; Si 1.98 2.47 -0.55; Si 9.29 8.99 -0.55; Si 5.63 5.73 -0.55; Si 11.26 1.05 -0.03; Si 7.28 7.57 -0.03; Si 3.62 4.31 -0.03; Ti 6.21 3.27 -0.07; Ti 2.55 0.00 -0.07; Ti 9.87 6.53 -0.07; Si 8.75 2.11 0.00; Si 4.76 8.63 0.00; Si 1.10 5.37 0.00"}, "layers": [{"copies": 1, "per_nm²": 0.9, "each_further_copy_eV": {"rev-vdW-DF2": -0.24, "r²SCAN+rVV10": -0.26, "optB88-vdW": -0.22, "RPBE": -0.1, "range": "0.16 eV, 78% of their mean size (0.04 eV without RPBE)", "signs": "agree"}, "in_rev-vdW-DF2": {"copies_by_their_bonds": {"H to 2 Ti": 1}, "bonds_to_the_slab_Å": {"H–Ti": "1.89 to 1.90"}, "mean_bader_charge_e": -0.51, "work_function_eV": 4.42, "largest_move_of_a_slab_atom_Å": 0.15, "the_last_copy's_wavenumbers_cm-1": "482 1032 1173", "structure_Å": "H -1.29 4.75 0.84"}}, {"copies": 3, "per_nm²": 2.7, "each_further_copy_eV": {"rev-vdW-DF2": -0.2, "r²SCAN+rVV10": -0.26, "optB88-vdW": -0.18, "RPBE": -0.06, "range": "0.20 eV, 114% of their mean size (0.08 eV without RPBE)", "signs": "agree"}, "mean_of_all_copies_eV": {"rev-vdW-DF2": -0.22, "r²SCAN+rVV10": -0.26, "optB88-vdW": -0.2, "RPBE": -0.07}, "in_rev-vdW-DF2": {"copies_by_their_bonds": {"H to 1 Si and 1 Ti": 2, "H to 2 Ti": 1}, "bonds_to_the_slab_Å": {"H–Si": "1.62 to 1.63", "H–Ti": "1.90 to 2.04"}, "to_the_nearest_other_copy_Å": "2.69 to 5.44", "mean_bader_charge_e": -0.58, "work_function_eV": 4.35, "largest_move_of_a_slab_atom_Å": 0.27, "the_last_copy_is_bonded": "H to 1 Si and 1 Ti", "the_last_copy's_wavenumbers_cm-1": "541 772 1463", "structure_Å": "H 9.98 4.71 0.84; H 5.85 9.18 0.96; H 10.85 2.18 0.99"}}, {"copies": 6, "per_nm²": 5.4, "each_further_copy_eV": {"rev-vdW-DF2": -0.16, "r²SCAN+rVV10": -0.19, "optB88-vdW": -0.15, "RPBE": -0.03, "range": "0.16 eV, 121% of their mean size (0.04 eV without RPBE)", "signs": "too near zero to tell"}, "mean_of_all_copies_eV": {"rev-vdW-DF2": -0.19, "r²SCAN+rVV10": -0.23, "optB88-vdW": -0.17, "RPBE": -0.05}, "in_rev-vdW-DF2": {"copies_by_their_bonds": {"H to 1 Si and 1 Ti": 4, "H to 2 Ti": 2}, "bonds_to_the_slab_Å": {"H–Si": "1.61 to 1.64", "H–Ti": "1.89 to 2.01"}, "to_the_nearest_other_copy_Å": "2.37 to 4.57", "mean_bader_charge_e": -0.58, "work_function_eV": 4.49, "largest_move_of_a_slab_atom_Å": 0.27, "the_last_copy_is_bonded": "H to 2 Ti", "the_last_copy's_wavenumbers_cm-1": "423 970 1132", "structure_Å": "H 4.63 3.69 1.20; H 9.96 4.69 0.83; H 5.87 9.19 0.96; H 10.93 2.25 1.00; H 0.98 0.30 1.09; H 2.28 8.03 0.77"}}, {"copies": 9, "per_nm²": 8.1, "each_further_copy_eV": {"rev-vdW-DF2": -0.19, "r²SCAN+rVV10": -0.29, "optB88-vdW": -0.17, "RPBE": -0.07, "range": "0.22 eV, 122% of their mean size (0.12 eV without RPBE)", "signs": "agree"}, "mean_of_all_copies_eV": {"rev-vdW-DF2": -0.19, "r²SCAN+rVV10": -0.25, "optB88-vdW": -0.17, "RPBE": -0.05}, "in_rev-vdW-DF2": {"copies_by_their_bonds": {"H to 1 Si and 1 Ti": 6, "H to 2 Ti": 1, "H to 1 Si and 2 Ti": 1, "H to 1 Si": 1}, "bonds_to_the_slab_Å": {"H–Si": "1.51 to 1.72", "H–Ti": "1.90 to 2.09"}, "to_the_nearest_other_copy_Å": "2.36 to 2.72", "mean_bader_charge_e": -0.6, "work_function_eV": 4.36, "largest_move_of_a_slab_atom_Å": 0.35, "the_last_copy_is_bonded": "H to 1 Si and 1 Ti", "the_last_copy's_wavenumbers_cm-1": "640 928 1468", "structure_Å": "H 9.93 4.74 0.80; H 1.06 0.39 1.17; H 10.92 2.26 1.00; H 5.78 9.25 0.90; H 8.28 6.86 1.16; H 7.37 1.72 0.74; H 3.49 4.14 1.47; H 3.50 8.20 0.81; H 2.18 6.17 0.93"}}, {"copies": 12, "per_nm²": 10.9, "each_further_copy_eV": {"rev-vdW-DF2": -0.2, "r²SCAN+rVV10": -0.25, "optB88-vdW": -0.2, "RPBE": -0.07, "range": "0.18 eV, 100% of their mean size (0.05 eV without RPBE)", "signs": "agree"}, "mean_of_all_copies_eV": {"rev-vdW-DF2": -0.19, "r²SCAN+rVV10": -0.25, "optB88-vdW": -0.18, "RPBE": -0.06}, "in_rev-vdW-DF2": {"copies_by_their_bonds": {"H to 1 Si and 1 Ti": 10, "H to 1 Si": 1, "H to 2 Ti": 1}, "bonds_to_the_slab_Å": {"H–Si": "1.51 to 1.69", "H–Ti": "1.86 to 2.07"}, "to_the_nearest_other_copy_Å": "2.13 to 3.34", "mean_bader_charge_e": -0.59, "work_function_eV": 4.37, "largest_move_of_a_slab_atom_Å": 0.38, "the_last_copy_is_bonded": "H to 1 Si and 1 Ti", "the_last_copy's_wavenumbers_cm-1": "657 1165 1295", "structure_Å": "H 5.77 9.31 0.96; H 8.27 0.84 0.91; H 6.29 5.08 0.78; H 3.46 4.13 1.46; H 4.15 7.57 0.89; H 12.05 4.22 0.89; H 9.76 2.76 1.09; H 8.11 6.76 1.00; H 0.86 0.44 1.11; H -1.42 4.86 0.79; H 2.12 6.18 0.94; H 7.45 3.04 1.30"}}, {"copies": 15, "per_nm²": 13.6, "each_further_copy_eV": {"rev-vdW-DF2": -0.14, "r²SCAN+rVV10": -0.18, "optB88-vdW": -0.13, "RPBE": 0.02, "range": "0.20 eV, 170% of their mean size (0.05 eV without RPBE)", "signs": "too near zero to tell"}, "mean_of_all_copies_eV": {"rev-vdW-DF2": -0.18, "r²SCAN+rVV10": -0.23, "optB88-vdW": -0.17, "RPBE": -0.04}, "in_rev-vdW-DF2": {"copies_by_their_bonds": {"H to 1 Si and 1 Ti": 11, "H to 1 Si": 2, "H to 2 Ti": 1, "H to 1 Si and 2 Ti": 1}, "bonds_to_the_slab_Å": {"H–Si": "1.51 to 1.89", "H–Ti": "1.85 to 2.07"}, "to_the_nearest_other_copy_Å": "2.03 to 2.51", "mean_bader_charge_e": -0.58, "work_function_eV": 4.5, "largest_move_of_a_slab_atom_Å": 0.42, "the_last_copy_is_bonded": "H to 1 Si and 2 Ti", "the_last_copy's_wavenumbers_cm-1": "581 915 1322", "structure_Å": "H 7.12 7.41 1.47; H 4.31 7.41 0.93; H 6.16 1.62 0.73; H 9.77 2.83 0.97; H 5.74 9.41 1.11; H 2.12 6.00 1.06; H 8.32 0.96 0.90; H 9.95 8.36 0.76; H 11.11 6.30 1.29; H 2.68 1.83 0.69; H 3.42 9.58 1.33; H 0.61 4.09 0.89; H 0.69 0.37 1.12; H 4.42 3.50 0.97; H 1.95 8.08 0.48"}}, {"copies": 18, "per_nm²": 16.3, "each_further_copy_eV": {"rev-vdW-DF2": -0.08, "r²SCAN+rVV10": -0.12, "optB88-vdW": -0.06, "RPBE": 0.09, "range": "0.21 eV, of values near zero (0.06 eV without RPBE)", "signs": "differ, but only by RPBE's"}, "mean_of_all_copies_eV": {"rev-vdW-DF2": -0.17, "r²SCAN+rVV10": -0.22, "optB88-vdW": -0.15, "RPBE": -0.02}, "in_rev-vdW-DF2": {"copies_by_their_bonds": {"H to 1 Si and 1 Ti": 12, "H to 1 Si": 3, "H to 1 Si and 2 Ti": 3}, "bonds_to_the_slab_Å": {"H–Si": "1.57 to 1.82", "H–Ti": "1.87 to 2.00"}, "to_the_nearest_other_copy_Å": "2.15 to 2.48", "mean_bader_charge_e": -0.58, "work_function_eV": 4.61, "largest_move_of_a_slab_atom_Å": 0.41, "the_last_copy_is_bonded": "H to 1 Si and 2 Ti", "the_last_copy's_wavenumbers_cm-1": "674 886 1310", "structure_Å": "H 5.77 9.30 1.08; H 7.40 3.03 1.33; H 8.25 0.85 0.92; H 4.31 3.63 1.11; H 2.66 1.84 0.69; H 9.75 2.78 1.08; H 4.27 7.37 0.92; H 1.89 8.08 0.43; H 7.96 6.90 1.11; H 9.97 8.36 0.69; H 9.53 4.82 0.44; H 0.65 0.38 1.11; H 0.61 4.11 0.92; H 2.11 6.04 1.08; H 6.32 5.10 0.69; H 3.74 -0.23 1.33; H 11.06 6.29 1.33; H 5.88 1.56 0.44"}}, {"copies": 24, "per_nm²": 21.7, "mean_of_all_copies_eV": {"rev-vdW-DF2": -0.1, "r²SCAN+rVV10": -0.14, "optB88-vdW": -0.1, "RPBE": 0.04}, "in_rev-vdW-DF2": {"copies_by_their_bonds": {"H to 1 Si and 1 Ti": 16, "H to 1 Si": 4, "H to 1 Si and 2 Ti": 2, "H to 2 Ti": 2}, "bonds_to_the_slab_Å": {"H–Si": "1.49 to 1.78", "H–Ti": "1.82 to 2.02"}, "to_the_nearest_other_copy_Å": "1.84 to 2.41", "copies_under_a_slab_atom": 3, "mean_bader_charge_e": -0.58, "work_function_eV": 4.45, "largest_move_of_a_slab_atom_Å": 1.29, "the_last_copy_is_bonded": "H to 1 Si", "the_last_copy's_wavenumbers_cm-1": "610 714 2070", "structure_Å": "H 8.32 6.49 0.93; H 9.56 4.70 0.41; H 6.38 5.04 0.69; H 8.94 2.31 1.92; H 10.41 6.18 1.61; H 6.58 2.85 1.68; H 9.96 8.27 0.71; H 8.69 1.41 -0.47; H 6.66 7.77 1.45; H 0.71 4.23 1.05; H 10.79 2.38 0.85; H 4.35 3.72 1.00; H 5.73 8.59 -0.48; H 7.49 0.57 1.19; H 4.23 7.34 0.92; H 4.95 2.02 0.63; H 1.01 4.90 -0.99; H 1.05 8.54 0.66; H 5.01 9.25 1.98; H 2.84 5.54 0.72; H 0.74 0.45 1.01; H 2.68 1.84 0.69; H 2.73 9.32 1.55; H 1.29 6.16 2.29"}}, {"copies": 26, "per_nm²": 23.5, "mean_of_all_copies_eV": {"rev-vdW-DF2": -0.06, "r²SCAN+rVV10": -0.09, "optB88-vdW": -0.05, "RPBE": 0.09}, "in_rev-vdW-DF2": {"copies_by_their_bonds": {"H to 1 Si and 1 Ti": 18, "H to 1 Si": 5, "H to 2 Ti": 2, "H to 1 Si and 2 Ti": 1}, "bonds_to_the_slab_Å": {"H–Si": "1.49 to 1.74", "H–Ti": "1.83 to 2.05"}, "to_the_nearest_other_copy_Å": "1.78 to 2.40", "copies_under_a_slab_atom": 3, "mean_bader_charge_e": -0.58, "work_function_eV": 4.55, "largest_move_of_a_slab_atom_Å": 1.51, "the_last_copy_is_bonded": "H to 1 Si", "the_last_copy's_wavenumbers_cm-1": "652 692 2111", "structure_Å": "H 2.60 9.33 1.55; H 6.34 7.23 1.45; H 5.65 8.54 -0.40; H 7.55 8.96 0.76; H 6.93 0.68 1.34; H 4.92 2.01 0.62; H 2.64 1.84 0.67; H 6.43 2.98 1.67; H 8.39 6.69 1.08; H 3.02 5.46 0.82; H 0.92 8.62 0.62; H 6.39 5.00 0.61; H 4.43 3.68 1.01; H 1.29 6.16 2.17; H 8.61 1.18 0.03; H 1.00 0.65 1.10; H 8.64 2.22 2.23; H 10.21 0.57 1.46; H 9.86 8.24 0.63; H 1.82 5.47 -0.88; H 10.42 6.26 1.56; H 9.51 4.70 0.43; H 10.83 2.63 1.01; H 0.74 4.26 0.90; H 4.10 7.35 0.87; H 4.85 9.14 2.06"}}], "denser_layers": "The search stopped at our limit of 24 copies a nm². The last rows may lie past any real saturation.", "whether_the_methods_agree_on_further_copies": {"margin_eV": 0.05, "on_each_member's_sign": {"agree": 4, "disagree": 1, "too_close_to_tell": 2}, "on_each_pair's_order": {"agree": 10, "disagree": 0, "too_close_to_tell": 11}}, "doubts": ["Some of these results are doubtful; see the notes after them."], "notes_on_the_results": {"doubts": ["With 24, 26 in the cell, atoms of the slab move by up to 1.5 Å, which the listed structures don't show. So those energies include a lifting of atoms or a rebuilding of the face, which wasn't searched for itself. They can lie several eV a cell above the lowest, so no further copy's energy is listed between such a row and the next."]}, "run_times": ["a search for a fragment's layers with the learned potential PET-MAD (98 atoms): 2,011 s on 16 vCPUs (Intel Xeon).", "anneals by molecular dynamics, and relaxations with a learned potential, and not DFT, 9 runs (73 to 98 atoms): 28 to 141 s each on one shared H100.", "relaxations with a learned potential, and not DFT, 9 runs (73 to 98 atoms): 1 to 2 s each on one shared H100.", "rev-vdW-DF2 relaxation of a slab in our DFT code, 39 runs (72 to 98 atoms): 30 to 359 s each on 16 vCPUs (AMD EPYC, Intel Xeon).", "rev-vdW-DF2 single point on a slab in our DFT code, with a search for lower electronic states, 11 runs (72 to 98 atoms): 17 to 259 s each on 16 vCPUs (AMD EPYC, Intel Xeon).", "r²SCAN+rVV10 single point on a slab in our DFT code, with a search for lower electronic states, 10 runs (72 to 98 atoms): 89 to 642 s each on 16 vCPUs (AMD EPYC, Intel Xeon).", "optB88-vdW single point on a slab in our DFT code, with a search for lower electronic states, 10 runs (72 to 98 atoms): 33 to 96 s each on 16 vCPUs (AMD EPYC, Intel Xeon).", "RPBE single point on a slab in our DFT code, with a search for lower electronic states, 10 runs (72 to 98 atoms): 19 to 64 s each on 16 vCPUs (AMD EPYC, Intel Xeon).", "rev-vdW-DF2 force constants of an adsorbate by finite differences in our DFT code, 9 runs (73 to 98 atoms): 53 to 170 s each on 16 vCPUs (AMD EPYC, Intel Xeon)."]}